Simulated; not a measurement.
{"formula": "IO2F", "space_group": "P2_12_12_1", "property": "lattice thermal conductivity", "of": {"temperature_K": 300}, "method": {"name": "the phonons' Boltzmann equation with three-phonon, four-phonon and isotope scattering, and wave-like tunnelling between branches, on forces from r²SCAN+rVV10", "program": "The DFT code, phono3py 4.13 and FourPhonon 1.3, with our own scripts for the force constants", "known_error": "In our test of r²SCAN+rVV10 near 300 K on 14 crystals of layers or chains, and none of molecules, it was typically a factor of 1.4 from the measured value, and mostly too high."}, "notes": ["The conductivity is a mean over directions, for the perfect lattice as it is at 0 K, whether or not that survives to this temperature.", "The force constants were fitted to the forces in 86 randomly displaced supercells, with Born charges found by perturbation theory with r²SCAN.", "Across weak bonds the value is the least sure: in three layered crystals, other random supercells moved it by 11 to 24%, and the ratio of the best direction to the worst by up to 37%.", "The strongest bonds set the cubic forces' share, which says little of a loosely held atom.", "The carriers' medians are weighted by the heat that each mode carries, and that of the free path needn't be the product of the other two. These medians follow whichever modes still carry the heat, so more scattering can raise them.", "Branches are counted from the lowest at each wavevector.", "The phonons' mesh has 405 wavevectors, and a listed mode's share of the heat is that of all its equivalent wavevectors together. The modes nearest Γ also stand for the longer waves that the mesh misses, so their shares, and those of the lowest frequencies, depend on the mesh.", "Tunnelling between branches is in the conductivity, and is left out of the shares of the heat and of the medians.", "Wavevectors q are in the reciprocal axes of the conventional cell.", "The values leave out spin–orbit coupling.", "The remaining notes are on the crystal's structure and ground state.", "The gap of a halide in r²SCAN+rVV10 is typically 25 to 35% too narrow, by our tests.", "With spin–orbit coupling a gap in r²SCAN+rVV10 is usually too narrow, so it needn't be nearer the real one than the gap without."], "values": {"conductivity_W_per_m_K": 2.0, "conductivity_by_axis_W_per_m_K": {"a": 1.5, "b": 2.3, "c": 2.1}, "isotopically_pure_conductivity_W_per_m_K": 2.0, "conductivity_in_100_nm_grains_W_per_m_K": 1.7, "conductivity_by_axis_within_one_100_nm_grain_W_per_m_K": {"a": 1.3, "b": 1.9, "c": 1.8}, "frequency_below_which_heat_is_carried_in_100_nm_grains_cm-1": {"50%": 52, "90%": 313}, "percent_of_heat_by_the_lowest_three_branches_in_100_nm_grains": 60, "lattice_thermal_diffusivity_mm2_per_s": 0.85, "isochoric_heat_capacity_MJ_per_m3_K": 2.32, "heat_carriers": {"median_free_path_nm": 10, "median_speed_km_per_s": 1.9, "median_lifetime_ps": 5.3, "percent_of_heat_capacity_that_carries_half_the_heat": 2.2}, "frequency_below_which_heat_is_carried_cm-1": {"50%": 48, "90%": 292}, "percent_of_heat_by_frequency_cm-1": {"0 to 100": 78, "100 to 200": 7, "200 to 300": 6, "300 to 400": 3, "400 to 500": 0, "500 to 600": 1, "over 600": 5}, "percent_of_heat_by_branch": {"1": 26, "2": 21, "3": 18, "4": 3, "5": 5, "6": 3, "7 to 48": 23}, "modes_that_carry_the_most_heat": [{"branch": 3, "at": "q = (0, 1/9, 0)", "equivalent_wavevectors": 2, "frequency_cm-1": 23, "speed_km_per_s": 3.4, "lifetime_ps": 28, "percent_of_heat": 2.5}, {"branch": 3, "at": "q = (1/9, 1/9, 1/5)", "equivalent_wavevectors": 8, "frequency_cm-1": 46, "speed_km_per_s": 3.2, "lifetime_ps": 6.3, "percent_of_heat": 1.9}, {"branch": 3, "at": "q = (0, 1/9, 1/5)", "equivalent_wavevectors": 4, "frequency_cm-1": 39, "speed_km_per_s": 3.4, "lifetime_ps": 9.2, "percent_of_heat": 1.8}, {"branch": 1, "at": "q = (1/9, 1/9, 0)", "equivalent_wavevectors": 4, "frequency_cm-1": 14, "speed_km_per_s": 1.6, "lifetime_ps": 47, "percent_of_heat": 1.7}, {"branch": 2, "at": "q = (1/9, 0, 0)", "equivalent_wavevectors": 2, "frequency_cm-1": 18, "speed_km_per_s": 2.6, "lifetime_ps": 30, "percent_of_heat": 1.6}, {"branch": 3, "at": "q = (1/9, 1/9, 0)", "equivalent_wavevectors": 4, "frequency_cm-1": 34, "speed_km_per_s": 3.3, "lifetime_ps": 8.7, "percent_of_heat": 1.4}, {"branch": 3, "at": "q = (1/9, 0, 1/5)", "equivalent_wavevectors": 4, "frequency_cm-1": 38, "speed_km_per_s": 3.2, "lifetime_ps": 7.8, "percent_of_heat": 1.4}, {"branch": 1, "at": "q = (1/9, 1/9, 1/5)", "equivalent_wavevectors": 8, "frequency_cm-1": 24, "speed_km_per_s": 1.9, "lifetime_ps": 13, "percent_of_heat": 1.4}], "heat_capacity_weighted_anharmonic_linewidth_percent_of_frequency": 2.3, "cubic_forces_at_classical_thermal_displacements_percent_of_harmonic": 15, "four_phonon_percent_of_heat_carrying_phonons_scattering": 9, "tunnelling_percent_of_conductivity": 10}, "structure": {"cell": {"a": 5.341, "b": 5.613, "c": 7.572}, "sites": [["I", "4a", 0.2092, 0.1071, 0.1677], ["O", "4a", 0.0696, 0.4479, 0.2567], ["O", "4a", 0.1031, 0.1682, 0.9488], ["F", "4a", 0.1313, 0.1793, 0.5808]], "relaxed_in": "r²SCAN+rVV10", "starting_structure": "a measured one from the Crystallography Open Database"}, "ground_state": {"method": "r²SCAN+rVV10", "program": "dft", "energy_above_hull_meV_per_atom": 0, "magnetic_order": "none"}, "notes_on_the_results": {"notes": ["The conductivity would be 11% higher without four-phonon scattering, and unchanged in the relaxation-time approximation.", "Our own correction for the longest sound waves, which phono3py's mesh samples poorly, gives 10% of the conductivity.", "The grains' walls are taken to scatter every phonon. The conductivity in grains includes 0.20 W/(m K) of tunnelling, which was calculated again with the walls' scattering added to the modes' widths. The values by axis within one grain include tunnelling.", "Tunnelling isn't calculated again for the mean values without four-phonon scattering and with one isotope of each element, but is held at 0.20 W/(m K).", "By the fitted force constants, the lowest optical mode at Γ is 70 cm⁻¹, moving the atoms mostly along b, with 80% of its kinetic energy on I and 12% on F; and the lowest mode of the waves that double the cell, at q = (1/2, 1/2, 0), is 43 cm⁻¹, with 76% of its kinetic energy on I, 13% on O and 11% on F. A mode can be low because its atoms are heavy, so these shares needn't show which atom is held most loosely.", "A separate calculation of its harmonic spectrum, by frozen waves, found no imaginary mode at its own wavevectors.", "The remaining notes are on the crystal's structure and ground state.", "An estimate puts this formula's other structure higher. It rests on a stored DFT result in the DFT code's r²SCAN, shifted by a fit to the scale of the DFT code's r²SCAN+rVV10. Only the shift depends on a structure that a learned potential relaxed."]}, "run_times": {"this_property": ["Drawing of randomly displaced supercells: 2 s on 4 vCPUs (AMD EPYC).", "r²SCAN+rVV10 single point, 90 runs: from 5 s (48 atoms, 6 k-points) to 31 s (80 atoms, 6 k-points) on 16 vCPUs, summing to 19 min.", "r²SCAN DFPT permittivity and Born charges with their ground state (16 atoms, 36 k-points, further k-points of its own for the field's response): 16 s on 16 vCPUs (AMD EPYC).", "phono3py and FourPhonon, phonon Boltzmann transport with three-phonon scattering and randomly sampled four-phonon processes, after a fit of force constants to given forces (16 atoms, 405 three-phonon q-points): 4.3 min on 16 vCPUs (Intel Xeon).", "Together these used 6.4 vCPU-hours."]}}